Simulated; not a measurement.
{"formula": "SrRuPF", "space_group": "P4/nmm", "property": "optical response and colour of a metal", "method": {"name": "r²SCAN", "program": "dft", "known_error": "In our tests on 21 metals, its reflectance near 633 nm missed the measured one by 4 percentage points in the median, but by 19 to 28 in copper, TiN and AuAl₂, and in an earlier test by 38 in VN."}, "notes": ["The spectrum is that of independent particles, without local fields or spin–orbit coupling. The free electrons' damping isn't calculated, but taken as 0.1 eV. The transitions between bands are smeared by 0.1 eV, and their lifetimes, which would smooth peaks and dips, are left out.", "A reflectance is a flat surface's at normal incidence, and the colour is that of its mirror reflection in daylight. They and ε are means over polarisations. The film is free-standing and has that mean ε, and the sunlight is AM1.5G. The sphere is far smaller than the wavelength, and a value for a range is a mean over photon energy.", "The lowest plasmon is taken as the first energy at which ε₁ rises through zero with an ε₂ under 2, or under 5 if that zero is sharp. The strongest peak of energy loss can lie far higher."], "structure": {"origin_choice": 2, "cell": {"a": 4.027, "c": 8.62}, "sites": [["Sr", "2c", 0.25, 0.25, 0.3354], ["Ru", "2a", 0.75, 0.25, 0], ["P", "2c", 0.25, 0.25, 0.8648], ["F", "2b", 0.75, 0.25, 0.5]], "relaxed_in": "r²SCAN", "starting_structure": "a calculated one from the Alexandria database"}, "values": {"unscreened_plasma_energy_of_free_electrons_eV": 2.6, "least_unscreened_plasma_energy_over_polarisations_eV": 0.12, "polarisation_of_plasmon_and_onset": "across c", "lowest_plasmon_eV": 4.41, "interband_onset_eV": null, "width_of_clear_window_above_plasmon_eV": 0.0, "reflectance_percent": {"450 nm": 37, "550 nm": 42, "633 nm": 41, "650 nm": 40}, "permittivity_at_633_nm": {"ε1": 13, "ε2": 13}, "interband_ε2": {"0.5 eV": 0.02, "0.75 eV": 1.3, "1 eV": 3.1, "1.25 eV": 3.3, "1.5 eV": 4.1, "2 eV": 13, "3 eV": 7.9, "5 eV": 3.6}, "colour_CIELAB": {"L*": 70, "a*": -1, "b*": 6, "C*": 6}, "sunlight_absorbed_by_an_opaque_piece_percent": 65, "daylight_through_a_10_nm_film_percent": 32, "width_of_hyperbolic_range_eV": 0.41, "absorption_of_a_small_sphere_in_water_um2_per_um3": {"400 to 700 nm": 15, "700 to 1350 nm": 3.4}, "mean_interband_ε2_from_800_to_2500_nm": 2.5}, "ground_state": {"method": "r²SCAN", "program": "dft", "energy_above_hull_meV_per_atom": 0, "magnetic_order": "none"}, "notes_on_the_results": {"notes": ["The free electrons' plasma energy is 2.60 eV (3.2 across c and 0.1 along c). The plasmon is given for light polarised across c, where the crystal conducts best. That polarisation's ε₁ first rises through zero at 0.80 eV, but with an ε₂ of 4.8 that is too damped to count as a plasmon. With such a loss a zero counts only if its width is under a fifth of its energy, and this one's width is 0.25 eV, which depends on the assumed damping. The lowest zero that is sharp, or has little loss, is the plasmon at 4.41 eV. By axis, the lowest plasmons are: 4.41 eV (a zero at 0.80 eV is too damped) across c and 7.65 eV along c.", "Up to 8 eV, the mean ε₂ of the transitions between bands has local peaks of 15 at 2.2 eV, 4.0 at 5.3 eV and 6.9 at 6.2 eV. For light polarised across c, the ε₂ of the transitions between bands is already over 1 at 0.3 eV, the lowest energy that is looked at, so no onset is given. But it falls under 1 higher up. Counting only energies below 5 eV, it stays there longest from 0.33 eV, and that stretch ends at 0.70 eV. It is over 1 at the plasmon, so no clear window, in which it would stay under 1, opens there.", "At 633 nm, depending on the polarisation, it reflects 44% across c and 35% along c, a contrast of 9 points.", "Between 0.5 and 5 eV, a small sphere of it in water absorbs with its most prominent peak at 4.24 eV, where its cross-section for each volume is 63 μm² per μm³ and ε is −1.5 + 3.8i for the polarisation that absorbs most. The sphere's plasmon needs ε₁ near −3.5 and a small ε₂.", "From 0.3 eV, the lowest energy that is looked at, to 0.71 eV the crystal is hyperbolic: ε₁ is negative for one polarisation and positive for another, and in both larger in size than ε₂. The loss matters least at 0.48 eV, where ε is −31 + 8.8i across c and 7.6 + 0.04i along c. Its upper end is set by the negative ε₁, and just beyond it ε is −3.8 + 4.0i across c."]}, "run_times": {"this_property": ["r²SCAN single point with independent-particle optics (8 atoms, 432 k-points, 62 empty bands): 16 min on 4 vCPUs (AMD EPYC)."]}}